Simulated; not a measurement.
{"material": "GaSe on ZnPS₃", "family": "stacked monolayers of unlike semiconductors", "design": {"first": "ZnPS3", "second": "GaSe"}, "what": "The band offsets of one monolayer on another. The barrier for an electron is the second sheet's conduction edge less the first's, and for a hole the first's valence edge less the second's. Where a sheet's two faces are of different elements, the one named last faces the other sheet. A polar sheet's free structure may be given either way up. No sheet's stability was tested. Structures are Cartesian, in Å.", "method": "Each free sheet is relaxed in r²SCAN+rVV10 within its structure type, after a rough relaxation in PBEsol. Its band edges against the vacuum are HSE06's, with r²SCAN's shift by spin–orbit coupling. A slightly strained common cell, relaxed in r²SCAN+rVV10, adds the dipole that joining makes. It stands for a twisted or incommensurate stack, on which the spacing and binding depend. The sheets' mixing of states and screening of each other are left out, as are excitons, and an alloy is one ordered cell. All is in VASP, without spin polarisation.", "check_against_measurements": {"summary": "No barrier for electrons was scored against a measurement in this family. Five between dichalcogenides of Mo, W or Pt were missed by 0.07 eV on average (Baranowski 2017, Li 2021, Catanzaro 2023, Zhao 2024, Zhang 2025). The one that was found for another sheet, from MoS₂ into BN, is converted from two measurements for holes that disagree (Xing 2020, Huberich 2026), and the calculation is 1.3 eV under their mean. The barrier for holes failed its check, mostly through doubtful measurements that it missed by up to 2.8 eV, as from WSe₂ into SnS₂ (Zribi 2019). It was 0.4 to 0.5 eV too small into BN from three dichalcogenides (Ulstrup 2019, Sushko 2020, Magorrian 2022), and 0.4 too large from MoSe₂ into PbI₂ (Xiao 2020). From WS₂ into GaS it is 0.97 eV, against 0.58 for stoichiometric GaS and 0.92 for a sulphur-poor film (Lu 2021). The least change below is a guess from those misses. No binding energy was checked.", "properties": {"barrier for electrons": {"bar": "unchecked", "least_change_taken_as_resolved": "0.6 eV"}}, "failed": {"barrier for holes": "an error in a change of 1.12 eV, against a bar of 0.35 and 1.07 for predicting no change, mostly through three doubtful measurements among nine"}}, "caution": "Some of these results are doubtful; see the notes after them.", "first": {"name": "ZnPS3", "formula": "ZnPS3", "structure_type": "a honeycomb of cations around pairs of P, like FePS₃", "edges_against_the_facing_vacuum_eV": {"r2SCAN": {"valence": -6.322, "conduction": -3.535}, "HSE06": {"valence": -6.744, "conduction": -3.314}, "HSE06_with_spin_orbit_shift": {"valence": -6.748, "conduction": -3.318}}, "edges_in_this_cell's_zone": ["K", "Γ"], "gap_eV": 3.43, "least_direct_gap_eV": 3.683, "vacuum_rise_from_far_to_facing_side_eV": 0.0, "before_relaxing": {"symbols": ["Zn", "P", "S", "Zn", "P", "S", "S", "S", "S", "S"], "cell": [[6.01046, -0.0, 0.0], [-3.00523, 5.205211, 0.0], [0.0, 0.0, 17.233791]], "positions": [[-0.002636, 3.471663, 8.616895], [-0.002636, 0.001522, 7.511393], [1.977072, 0.001522, 7.0], [3.002595, 1.736592, 8.616895], [3.002595, 5.206733, 9.722397], [3.992448, 3.492256, 10.233791], [0.987218, 1.715998, 10.233791], [1.022887, 5.206733, 10.233791], [2.012741, 3.492256, 7.0], [-0.992489, 1.715998, 7.0]]}, "relaxed": {"symbols": ["Zn", "P", "S", "Zn", "P", "S", "S", "S", "S", "S"], "cell": [[5.941912, 0.0, 0.0], [-2.970956, 5.145847, 0.0], [0.0, 0.0, 17.199653]], "positions": [[-0.002606, 3.432069, 8.599826], [5.939306, 0.001505, 7.505527], [1.957733, 0.001505, 6.999999], [2.96835, 1.716787, 8.599826], [5.939306, 0.001505, 9.694125], [3.948519, 3.449649, 10.199653], [0.977563, 1.699208, 10.199653], [3.978968, 0.001505, 10.199653], [1.988181, 3.449649, 6.999999], [4.959137, 1.699208, 6.999999]]}}, "second": {"name": "GaSe", "formula": "GaSe", "structure_type": "like GaSe, with pairs of bonded cations", "edges_against_the_facing_vacuum_eV": {"r2SCAN": {"valence": -6.069, "conduction": -3.491}, "HSE06": {"valence": -6.356, "conduction": -3.353}, "HSE06_with_spin_orbit_shift": {"valence": -6.333, "conduction": -3.35}}, "edges_in_this_cell's_zone": ["0.28 Å⁻¹ from Γ", "Γ"], "gap_eV": 2.983, "least_direct_gap_eV": 3.05, "vacuum_rise_from_far_to_facing_side_eV": 0.0, "before_relaxing": {"symbols": ["Se", "Ga", "Ga", "Se"], "cell": [[3.7268, 0.0, 0.0], [-1.8634, 3.227503, 0.0], [0.0, 0.0, 18.655148]], "positions": [[0.0, 2.151669, 7.0], [0.0, 0.0, 8.107574], [0.0, 0.0, 10.547574], [0.0, 2.151669, 11.655148]]}, "relaxed": {"symbols": ["Se", "Ga", "Ga", "Se"], "cell": [[3.751026, 0.0, 0.0], [-1.875513, 3.248484, 0.0], [0.0, 0.0, 18.760122]], "positions": [[-0.0, 2.165656, 7.0], [-0.0, 0.0, 8.164081], [-0.0, 0.0, 10.596041], [-0.0, 2.165656, 11.760122]]}}, "alignment": "type I, with both carriers lowest in GaSe", "barriers_from_first_into_second_eV": {"electron": -0.004, "hole": -0.443}, "stack": {"principal_strains": [[-0.0177, -0.0177], [0.0187, 0.0187]], "spacing_A": 3.577, "rigid_binding_meV_per_A2": 13.0, "rise_of_second_sheet_by_the_dipole_eV": 0.028, "before_relaxing": {"symbols": ["Zn", "P", "S", "Zn", "P", "S", "S", "S", "S", "S", "Zn", "P", "S", "Zn", "P", "S", "S", "S", "S", "S", "Zn", "P", "S", "Zn", "P", "S", "S", "S", "S", "S", "Se", "Ga", "Ga", "Se", "Se", "Ga", "Ga", "Se", "Se", "Ga", "Ga", "Se", "Se", "Ga", "Ga", "Se", "Se", "Ga", "Ga", "Se", "Se", "Ga", "Ga", "Se", "Se", "Ga", "Ga", "Se"], "cell": [[10.109657, 0.0, 0.0], [-5.054829, 8.75522, 0.0], [0.0, 0.0, 25.298776]], "positions": [[3.371364, 5.839373, 8.599827], [0.001478, 0.00256, 7.505528], [0.001478, 3.913708, 7.0], [1.686421, 2.920966, 8.599827], [0.001478, 0.00256, 9.694126], [3.388633, 1.958134, 10.199654], [1.669153, 4.876541, 10.199654], [0.001478, 1.928224, 10.199654], [3.388633, 3.883799, 7.0], [1.669153, 0.965392, 7.0], [3.371364, 0.00256, 8.599827], [5.056307, 2.920966, 7.505528], [5.056307, 6.832115, 7.0], [-3.368408, 5.839373, 8.599827], [5.056307, 2.920966, 9.694126], [-1.666196, 4.876541, 10.199654], [-3.385676, 7.794948, 10.199654], [5.056307, 4.846631, 10.199654], [-1.666196, 6.802205, 7.0], [6.723982, 3.883799, 7.0], [-1.683465, 2.920966, 8.599827], [0.001478, 5.839373, 7.505528], [5.056307, 0.995301, 7.0], [6.74125, 0.00256, 8.599827], [0.001478, 5.839373, 9.694126], [3.388633, 7.794948, 10.199654], [6.723982, 1.958134, 10.199654], [0.001478, 7.765037, 10.199654], [8.443461, 0.965392, 7.0], [1.669153, 6.802205, 7.0], [4.64271, 1.00383, 18.298776], [6.809066, 1.420746, 17.134695], [6.809066, 1.420746, 14.702735], [4.64271, 1.00383, 13.538654], [3.920592, 4.756067, 18.298776], [6.086947, 5.172983, 17.134695], [6.086947, 5.172983, 14.702735], [3.920592, 4.756067, 13.538654], [1.032118, 2.254576, 18.298776], [3.198474, 2.671491, 17.134695], [3.198474, 2.671491, 14.702735], [1.032118, 2.254576, 13.538654], [3.198474, 8.508305, 18.298776], [0.31, 0.17, 17.134695], [0.31, 0.17, 14.702735], [3.198474, 8.508305, 13.538654], [0.31, 6.006813, 18.298776], [2.476355, 6.423728, 17.134695], [2.476355, 6.423728, 14.702735], [0.31, 6.006813, 13.538654], [7.531184, 3.505322, 18.298776], [-0.412118, 3.922237, 17.134695], [-0.412118, 3.922237, 14.702735], [7.531184, 3.505322, 13.538654], [-3.300592, 7.257559, 18.298776], [-1.134237, 7.674474, 17.134695], [-1.134237, 7.674474, 14.702735], [-3.300592, 7.257559, 13.538654]]}, "relaxed": {"symbols": ["Zn", "P", "S", "Zn", "P", "S", "S", "S", "S", "S", "Zn", "P", "S", "Zn", "P", "S", "S", "S", "S", "S", "Zn", "P", "S", "Zn", "P", "S", "S", "S", "S", "S", "Se", "Ga", "Ga", "Se", "Se", "Ga", "Ga", "Se", "Se", "Ga", "Ga", "Se", "Se", "Ga", "Ga", "Se", "Se", "Ga", "Ga", "Se", "Se", "Ga", "Ga", "Se", "Se", "Ga", "Ga", "Se"], "cell": [[10.109657, 0.0, 0.0], [-5.054829, 8.75522, 0.0], [0.0, 0.0, 25.523323]], "positions": [[3.370573, 5.837009, 8.614939], [0.00048, 0.003316, 7.52263], [0.001852, 3.894525, 7.007232], [1.68555, 2.918957, 8.61667], [-0.000802, 0.003295, 9.715745], [3.36363, 1.956608, 10.24251], [1.692067, 4.863301, 10.244297], [-0.011372, 1.951267, 10.234411], [3.371993, 3.895874, 7.005527], [1.687007, 0.979157, 7.003889], [3.369822, 0.000523, 8.615187], [5.056645, 2.921263, 7.528557], [5.058249, 6.812674, 7.0], [-3.369897, 5.836136, 8.614365], [5.057784, 2.920878, 9.725576], [-1.683453, 4.86945, 10.247618], [-3.362378, 7.792354, 10.224673], [5.069315, 4.872618, 10.233621], [-1.683322, 6.81253, 7.005976], [6.743647, 3.893269, 7.005305], [-1.685372, 2.918226, 8.616469], [0.002101, 5.840157, 7.530204], [5.055749, 0.975336, 7.005992], [6.739205, 0.000382, 8.615879], [0.003966, 5.840918, 9.728243], [3.371179, 7.771502, 10.223888], [6.742549, 1.942357, 10.244994], [0.002384, 7.792106, 10.243435], [8.423642, 0.97683, 7.00167], [1.687178, 6.813128, 7.004668], [4.642049, 1.003063, 18.523323], [6.806284, 1.421761, 17.387759], [6.807807, 1.423129, 14.95144], [4.644358, 1.004175, 13.810281], [3.921019, 4.755909, 18.520675], [6.086939, 5.171236, 17.388085], [6.085641, 5.170024, 14.952517], [3.916822, 4.755215, 13.813032], [1.031309, 2.253819, 18.522343], [3.197268, 2.669857, 17.388438], [3.200067, 2.671747, 14.951594], [1.03815, 2.254563, 13.815349], [3.198005, 8.509669, 18.520462], [0.312197, 0.169778, 17.389322], [0.309932, 0.171557, 14.953663], [3.197693, 8.514223, 13.821273], [0.310305, 6.005739, 18.52251], [2.475491, 6.42519, 17.388954], [2.475305, 6.420801, 14.949937], [0.307821, 6.005105, 13.809067], [7.53138, 3.504718, 18.522323], [-0.413116, 3.921397, 17.388855], [-0.412663, 3.920999, 14.948334], [7.52962, 3.503841, 13.810936], [-3.299145, 7.256608, 18.520381], [-1.13159, 7.674502, 17.387227], [-1.132036, 7.674574, 14.947515], [-3.301814, 7.251767, 13.824579]]}}, "notes_on_the_results": {"warnings": ["One barrier is too near zero for this method to settle the type of alignment."]}, "run_times": ["r²SCAN+rVV10 relaxation of a free sheet in VASP, on 6×6 k-points (10 atoms): 965 s on 16 vCPUs (AMD EPYC).", "r²SCAN and HSE06 bands of a free sheet in VASP, on 6×6 k-points (10 atoms): 198 s on 60 vCPUs (AMD EPYC).", "r²SCAN bands of a free sheet with spin–orbit coupling in VASP, on 6×6 k-points (10 atoms): 126 s on 60 vCPUs (Intel Xeon).", "r²SCAN+rVV10 relaxation of a free sheet in VASP, on 9×9 k-points (4 atoms): 320 s on 16 vCPUs (AMD EPYC).", "r²SCAN and HSE06 bands of a free sheet in VASP, on 12×12 k-points (4 atoms): 232 s on 16 vCPUs (AMD EPYC).", "r²SCAN bands of a free sheet with spin–orbit coupling in VASP, on 24×24 k-points (4 atoms): 278 s on 16 vCPUs (AMD EPYC).", "r²SCAN+rVV10 search for the stack's spacing in VASP, on 2×2 k-points (58 atoms): 2,203 s on 16 vCPUs (AMD EPYC).", "r²SCAN+rVV10 relaxation of the stack in VASP, on 2×2 k-points (58 atoms): 2,337 s on 16 vCPUs (Intel Xeon).", "r²SCAN+rVV10 energy and dipole of the stack in VASP, on 2×2 k-points (58 atoms): 1,181 s on 16 vCPUs (Intel Xeon).", "r²SCAN+rVV10 energy and dipole of the stack's lower sheet in VASP, on 2×2 k-points (30 atoms): 297 s on 16 vCPUs (Intel Xeon).", "r²SCAN+rVV10 energy and dipole of the stack's upper sheet in VASP, on 2×2 k-points (28 atoms): 639 s on 16 vCPUs (Intel Xeon)."]}